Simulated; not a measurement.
{"formula": "NaRh(CO3)2", "space_group": "R-3", "property": "refractive index and optical absorption", "method": {"name": "r²SCAN by independent particles, moved to HSE06's gap, without excitons, local fields, phonons or spin–orbit coupling", "program": "dft", "known_error": "In our tests on 54 crystals with direct gaps over 1.2 eV, it missed the refractive index measured below the gap by 3% on average, while Abbe numbers were about a quarter too high, and absorption near the edge was often only half the measured."}, "notes": ["If this gap lies between the filled and the empty d levels of Rh, excitations within that shell can absorb light far below it.", "The onsets share the error of HSE06's gap. In our tests on 13 compounds of Ru, Rh or Os without moments, to which it gave under 2.3 eV, HSE06's gap was always wider than the measured one, by 0.35 eV on average.", "Coordinates of k are in the reciprocal axes of the conventional cell.", "The remaining notes are on the crystal's structure and ground state.", "In our tests on compounds of Rh, Ir, Pd, Pt or Au with oxygen or a halogen, the gap in r²SCAN was typically 30 to 50% narrower than HSE06's, which may itself be too wide."], "values": {"refractive_index_at_long_wavelengths": 1.95, "electronic_permittivity": 3.79, "refractive_index_at_589_nm": 2.01, "refractive_index_at_589_nm_by_polarisation": {"across c": 2.14, "along c": 1.73}, "birefringence_at_long_wavelengths": 0.361, "birefringence_at_589_nm": 0.412, "abbe_number": 19, "onset_of_direct_absorption_at_1_per_μm_eV": 3.98, "onset_above_band_gap_eV": 0.07, "onset_of_direct_absorption_at_10_per_μm_eV": 4.25, "direct_absorption_at_589_nm_per_μm": 0, "efficiency_of_an_ideal_solar_cell_0.5_μm_thick_by_direct_absorption_percent": 0.0}, "structure": {"cell": {"a": 4.716, "c": 16.066}, "sites": [["Na", "3a", 0, 0, 0], ["Rh", "3b", 0, 0, 0.5], ["C", "6c", 0, 0, 0.2369], ["O", "18f", 0.0173, 0.2806, 0.2389]], "relaxed_in": "r²SCAN", "starting_structure": "a calculated one from the Alexandria database"}, "ground_state": {"method": "r²SCAN", "program": "dft", "energy_above_hull_meV_per_atom": 0, "magnetic_order": "none"}, "notes_on_the_results": {"notes": ["Every transition is moved up by 1.55 eV, which makes the least direct gap 3.96 eV, as in HSE06. The band gap in HSE06 is 3.91 eV, and without phonons nothing is absorbed between the two.", "The transition across r²SCAN's least direct gap, at the zone-boundary point k = (0.5, 0, 0.5), is forbidden or nearly so: its Kane energy 2|p|²/m is under 0.01 eV. The first transition at that point whose mean Kane energy is 1 eV or more lies 2.70 eV higher.", "The polarisations' onsets lie close together: their spread, from where one reaches 1 per μm to where all do, is 0.03 eV.", "Up to 11 eV, the mean ε₂, smoothed by 0.1 eV, has peaks of 6.2 at 4.5 eV, 6.2 at 6.5 eV, 7.0 at 7.5 eV and 2.3 at 10.2 eV."]}, "run_times": {"this_property": ["HSE06 single point with band energies (10 atoms, 100 k-points, bands at 3 k-points): 11 s on 16 vCPUs (AMD EPYC).", "r²SCAN single point with independent-particle optics (10 atoms, 196 k-points, 66 bands, k·p interpolation between the k-points): 13 s on 4 vCPUs (AMD EPYC).", "r²SCAN single point with independent-particle optics (10 atoms, 196 k-points, 1 k-point for the optics, 19 empty bands): 5 s on 4 vCPUs (AMD EPYC).", "Together these used 4.1 vCPU-minutes."]}}